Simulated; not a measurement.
{"material": "amorphous SiO₂/largely crystalline HfO₂ with an oxide layer of 75% Mg and 25% B", "family": "dipole layers between amorphous silica and largely crystalline hafnia", "design": {"dopant": "Mg", "codopant": "B", "share": 25}, "added_cations_1e14_per_cm2": {"B": 1.81, "Mg": 5.44}, "method": "Learned potentials made this structure. NEP89 quenched the two films, and PET-MAD relaxed them, and then, with every mass set to 25 u, melted the middle of the stack at 5000 K, held it at 3200 K for 4.5 ps, cooled it to 1400 K in 9 ps and then to 100 K, and relaxed it. r²SCAN at 500 eV (PAW, Γ point, dipole correction) then relaxed it for up to 12 steps, towards 0.12 eV/Å. Atoms tagged 0 stayed where the potentials put them, and those tagged 2 moved as one body. The undoped stacks' and crystalline oxides' values were calculated beforehand in the DFT code, with the same PAW files. A threshold shift is the vacuum step of a blank, which is the same stack with a layer of HfO₂, less this stack's.", "check_against_measurements": "This method missed its check: for six elements, differences between mean shifts were 0.32 V off, where 0.25 was allowed and predicting no change gives 0.44. That supports a large change's direction, and not its size. The other quantities are unchecked.", "limits": "There is no silicon channel, gate metal or fixed charge, and the layer was put at the interface by hand. The potentials have no explicit long-range electrostatics. PET-MAD's energies favour large dipoles more than r²SCAN's do, so it probably exaggerates differences between layers. The slab's free faces can set its gap. The melt's height is fixed by an assumed volume for each oxide, which the added thickness mostly repeats.", "note": "This is one small glass. Its step scatters from glass to glass by 0.6 to 1.2 V, depending on the layer, so only the mean of many is a prediction. A state's shares are as the DFT code divides it among the atoms, and another division would give other shares.", "zero_of_the_shifts": "The blank only adds HfO₂ to HfO₂, which should shift nothing, yet its vacuum step lies 0.26 ± 0.05 V from that of the stack with no layer, for an unknown cause. So the zero of these shifts is unsure by about that much, and those from the blank were mostly more negative than the measured ones. This layer's mean shift is negative from the blank and positive from the stack with no layer, so the calculation doesn't show which way it moves a threshold.", "threshold_shift_of_all_cells_V": {"mean": -0.248, "standard_error": 0.075, "cells": 127, "mean_from_the_stack_with_no_layer": 0.017}, "r2SCAN": {"vacuum_step_hafnia_less_silica_eV": -2.898, "slab_gap_eV": 2.789, "highest_filled_state_shares": {"O": 0.95, "Si": 0.04, "Hf": 0.0, "B": 0.0, "Mg": 0.01}, "lowest_empty_state_shares": {"O": 0.4, "Si": 0.0, "Hf": 0.6, "B": 0.0, "Mg": 0.0}, "threshold_shift_V": 1.632, "largest_force_left_eV_per_angstrom": 0.096, "dopants": {"B": {"effective_coordination_number": 2.97, "oxygen_bond_angstrom": 1.382, "share_of_its_oxygens_on_Si": 0.17, "share_of_its_oxygens_on_Hf": 0.5}, "Mg": {"effective_coordination_number": 4.06, "oxygen_bond_angstrom": 2.02, "share_of_its_oxygens_on_Si": 0.57, "share_of_its_oxygens_on_Hf": 0.65}}, "Si_O_Si_bridges": 41, "oxygens_on_one_Si": 14, "O_O_bonds": 0}, "structure_from_the_learned_potentials": {"cell_angstrom": [10.5, 10.5, 28.0], "elements": "O O Si O O O O O O Si Si O Si Si Si O O O Si O O O Si O O O Si Si O O Si O O O Si O Si O O Si O O O O O Si O Si O Si Si O O Si Si Si O O O O O Si O O O O Si Si O O O O Hf O O Hf Hf O O Hf O O O Hf O O O O O O O O O Hf O O O Hf Hf O O Hf O Hf O O Hf O Hf O Hf O O O Hf O Hf Hf O O O O O Hf Hf O Hf Hf Hf Hf O O O O O O Hf O O O O Hf O O B O Mg Mg O O B Mg O O Mg O Mg O O O Mg", "tags": "01111011100000101111101111100001011011100010001001100011011011101101010121122121111122211211222211222111122221212111122222112112111111221122222211111111111111111", "positions_angstrom": [[4.499, 5.243, 7.96], [1.956, 2.692, 9.66], [8.762, 2.038, 14.505], [4.674, 7.338, 12.793], [9.234, 4.774, 15.476], [5.368, 9.921, 7.789], [8.041, 3.134, 13.69], [8.389, 1.427, 11.344], [10.489, 5.639, 10.122], [0.792, 3.009, 8.61], [7.914, 2.068, 6.336], [8.447, 5.785, 8.469], [2.76, 0.124, 5.595], [0.438, 2.083, 5.825], [9.121, 4.842, 9.745], [2.792, 8.955, 5.182], [4.726, 9.38, 11.35], [0.936, 7.273, 11.901], [1.107, 6.722, 10.306], [8.127, 4.725, 10.954], [10.015, 9.845, 11.618], [0.823, 3.657, 5.441], [5.311, 7.867, 11.385], [6.205, 1.009, 9.819], [0.735, 8.252, 9.768], [5.919, 2.877, 11.603], [2.196, 2.246, 11.192], [3.788, 9.513, 7.983], [1.086, 4.467, 7.891], [6.609, 2.054, 5.331], [2.963, 7.455, 6.013], [2.549, 6.212, 9.77], [4.731, 3.863, 5.705], [6.245, 0.581, 12.628], [4.114, 5.823, 9.456], [4.02, 1.155, 5.177], [4.609, 3.852, 11.832], [2.064, 9.576, 11.809], [8.098, 8.941, 14.72], [8.201, 5.135, 7.012], [9.337, 1.757, 5.582], [6.716, 5.608, 6.443], [0.709, 1.762, 11.696], [8.079, 3.522, 7.04], [2.84, 0.066, 7.215], [6.01, 0.874, 8.205], [4.989, 7.11, 9.977], [5.057, 2.26, 5.863], [9.622, 5.495, 6.242], [9.795, 0.922, 11.97], [6.694, 1.421, 11.362], [3.342, 8.028, 7.49], [1.396, 0.926, 5.135], [5.08, 5.308, 6.43], [3.348, 10.042, 10.958], [8.829, 6.332, 15.271], [7.493, 1.018, 7.526], [3.363, 1.125, 11.2], [5.074, 4.689, 13.122], [1.676, 6.366, 6.03], [4.507, 4.611, 10.42], [8.134, 10.078, 15.826], [9.821, 3.357, 9.291], [4.261, 6.503, 5.632], [3.17, 9.656, 9.437], [9.794, 1.036, 13.633], [0.707, 5.04, 6.379], [0.724, 8.813, 11.32], [0.707, 1.94, 7.407], [3.014, 3.364, 12.07], [5.08, 1.998, 7.476], [6.847, 7.993, 11.853], [9.076, 4.637, 21.326], [5.526, 10.02, 19.266], [7.705, 1.067, 15.327], [3.825, 2.05, 22.431], [7.325, 2.051, 22.433], [3.876, 4.963, 17.215], [5.574, 5.999, 22.806], [2.014, 9.136, 17.008], [2.049, 10.279, 19.118], [5.856, 7.257, 18.302], [8.921, 7.23, 19.186], [6.499, 8.01, 13.839], [0.321, 8.774, 21.05], [9.078, 3.195, 22.855], [3.824, 8.773, 21.047], [2.177, 3.296, 15.592], [9.537, 10.095, 16.647], [3.829, 6.051, 20.848], [7.738, 6.35, 14.074], [3.039, 1.408, 14.442], [7.319, 8.772, 21.048], [9.069, 9.886, 21.333], [7.323, 6.053, 20.848], [9.07, 0.751, 22.806], [2.115, 5.255, 19.177], [0.168, 6.276, 18.801], [5.572, 9.889, 21.336], [7.329, 3.523, 21.04], [2.074, 3.192, 22.849], [0.086, 0.786, 18.392], [5.843, 1.808, 18.199], [5.374, 3.531, 17.349], [9.162, 4.736, 19.074], [0.325, 6.054, 20.846], [5.577, 4.639, 21.324], [5.574, 0.754, 22.812], [0.322, 7.296, 22.436], [7.112, 9.662, 17.13], [3.823, 7.297, 22.436], [5.332, 7.047, 15.403], [9.069, 8.441, 22.86], [5.589, 4.815, 19.174], [9.28, 3.646, 17.245], [3.428, 7.737, 17.591], [7.422, 6.012, 18.594], [0.323, 2.05, 22.43], [2.073, 5.997, 22.802], [3.827, 3.521, 21.038], [2.073, 0.75, 22.803], [0.321, 0.802, 20.846], [5.477, 9.516, 14.908], [7.288, 0.533, 18.747], [7.32, 7.297, 22.437], [4.596, 2.77, 15.609], [2.122, 3.842, 17.626], [2.073, 9.884, 21.331], [5.241, 8.562, 16.677], [4.08, 6.253, 18.74], [7.26, 4.294, 17.266], [9.083, 10.035, 19.218], [3.495, 2.581, 18.282], [0.614, 8.014, 17.94], [3.831, 0.802, 20.849], [2.073, 8.44, 22.859], [3.921, 0.685, 18.714], [8.698, 1.863, 18.135], [7.32, 0.803, 20.849], [0.325, 3.522, 21.036], [5.57, 8.444, 22.865], [2.077, 4.636, 21.324], [9.073, 5.999, 22.804], [5.576, 3.197, 22.851], [3.31, 2.506, 15.181], [3.894, 10.129, 17.015], [7.287, 4.568, 12.679], [9.123, 8.534, 17.778], [2.055, 6.169, 14.59], [9.932, 2.438, 15.626], [1.214, 7.23, 14.824], [5.025, 0.718, 14.089], [8.359, 6.883, 16.757], [1.33, 0.534, 16.805], [0.704, 4.828, 15.074], [0.558, 2.725, 18.251], [1.029, 1.29, 15.014], [0.508, 5.062, 17.143], [10.34, 6.921, 14.871], [1.663, 8.469, 15.188], [4.042, 6.1, 14.126]]}, "structure_after_r2SCAN": {"cell_angstrom": [10.5, 10.5, 28.0], "elements": "O O Si O O O O O O Si Si O Si Si Si O O O Si O O O Si O O O Si Si O O Si O O O Si O Si O O Si O O O O O Si O Si O Si Si O O Si Si Si O O O O O Si O O O O Si Si O O O O Hf O O Hf Hf O O Hf O O O Hf O O O O O O O O O Hf O O O Hf Hf O O Hf O Hf O O Hf O Hf O Hf O O O Hf O Hf Hf O O O O O Hf Hf O Hf Hf Hf Hf O O O O O O Hf O O O O Hf O O B O Mg Mg O O B Mg O O Mg O Mg O O O Mg", "tags": "01111011100000101111101111100001011011100010001001100011011011101101010121122121111122211211222211222111122221212111122222112112111111221122222211111111111111111", "positions_angstrom": [[4.499, 5.243, 7.96], [2.014, 2.705, 9.608], [8.982, 1.552, 14.323], [4.948, 7.024, 12.73], [9.719, 4.272, 15.138], [5.368, 9.921, 7.789], [8.168, 2.71, 13.702], [8.525, 1.445, 11.14], [10.497, 5.611, 10.105], [0.792, 3.009, 8.61], [7.914, 2.068, 6.336], [8.447, 5.785, 8.469], [2.76, 0.124, 5.595], [0.438, 2.083, 5.825], [9.127, 4.819, 9.726], [2.792, 8.955, 5.182], [4.67, 9.268, 11.623], [0.974, 7.294, 11.776], [1.182, 6.626, 10.236], [8.166, 4.649, 10.952], [10.111, 9.85, 11.075], [0.823, 3.657, 5.441], [5.38, 7.805, 11.373], [6.227, 0.889, 9.803], [0.958, 8.126, 9.568], [6.064, 2.742, 11.521], [2.304, 2.227, 11.113], [3.788, 9.513, 7.983], [1.086, 4.467, 7.891], [6.609, 2.054, 5.331], [2.963, 7.455, 6.013], [2.614, 6.007, 9.837], [4.731, 3.863, 5.705], [6.551, 0.417, 12.525], [4.189, 5.772, 9.475], [4.02, 1.155, 5.177], [4.774, 3.727, 11.789], [2.038, 9.605, 11.752], [8.54, 8.45, 14.436], [8.201, 5.135, 7.012], [9.337, 1.757, 5.582], [6.716, 5.608, 6.443], [0.812, 1.762, 11.651], [8.079, 3.522, 7.04], [2.84, 0.066, 7.215], [6.01, 0.874, 8.205], [4.969, 7.142, 9.948], [5.057, 2.26, 5.863], [9.622, 5.495, 6.242], [9.913, 0.838, 11.688], [6.85, 1.31, 11.267], [3.342, 8.028, 7.49], [1.396, 0.926, 5.135], [5.08, 5.308, 6.43], [3.41, 10.004, 10.999], [9.232, 5.81, 14.975], [7.493, 1.018, 7.526], [3.455, 1.096, 11.102], [5.295, 4.395, 13.151], [1.676, 6.366, 6.03], [4.722, 4.613, 10.452], [8.554, 9.545, 15.571], [9.835, 3.332, 9.293], [4.261, 6.503, 5.632], [3.309, 9.58, 9.488], [9.898, 0.59, 13.33], [0.707, 5.04, 6.379], [0.82, 8.781, 11.068], [0.707, 1.94, 7.407], [3.145, 3.312, 12.013], [5.08, 1.998, 7.476], [6.955, 7.971, 11.697], [9.512, 4.046, 21.013], [5.95, 9.45, 18.938], [8.035, 0.542, 15.218], [4.26, 1.459, 22.118], [7.76, 1.46, 22.12], [4.318, 4.413, 16.87], [6.01, 5.408, 22.493], [2.434, 8.598, 16.743], [2.485, 9.71, 18.821], [6.282, 6.692, 18.088], [9.351, 6.664, 18.902], [6.875, 7.559, 13.644], [0.756, 8.182, 20.737], [9.513, 2.604, 22.542], [4.26, 8.182, 20.734], [2.561, 2.811, 15.282], [9.978, 9.584, 16.363], [4.264, 5.46, 20.534], [8.071, 5.859, 13.847], [3.296, 0.861, 14.146], [7.755, 8.18, 20.735], [9.505, 9.294, 21.02], [7.758, 5.462, 20.534], [9.506, 0.16, 22.492], [2.554, 4.684, 18.871], [0.596, 5.717, 18.493], [6.008, 9.298, 21.023], [7.765, 2.931, 20.726], [2.509, 2.601, 22.536], [0.504, 0.25, 18.076], [6.26, 1.24, 17.891], [5.801, 2.952, 17.002], [9.59, 4.175, 18.78], [0.761, 5.462, 20.533], [6.013, 4.048, 21.011], [6.009, 0.163, 22.499], [0.757, 6.705, 22.123], [7.616, 9.047, 16.907], [4.259, 6.706, 22.123], [5.741, 6.604, 15.266], [9.504, 7.85, 22.547], [6.013, 4.214, 18.857], [9.709, 3.112, 16.931], [3.852, 7.21, 17.358], [7.85, 5.444, 18.286], [0.759, 1.458, 22.117], [2.508, 5.406, 22.489], [4.263, 2.93, 20.724], [2.509, 0.159, 22.49], [0.756, 0.211, 20.533], [5.964, 9.068, 14.758], [7.736, -0.001, 18.446], [7.755, 6.706, 22.124], [4.929, 2.107, 15.33], [2.547, 3.292, 17.308], [2.508, 9.293, 21.018], [5.691, 8.096, 16.526], [4.512, 5.672, 18.422], [7.691, 3.722, 16.954], [9.519, 9.473, 18.924], [3.93, 2.059, 18.006], [1.037, 7.456, 17.65], [4.266, 0.211, 20.536], [2.508, 7.849, 22.546], [4.352, 0.16, 18.416], [9.134, 1.333, 17.886], [7.756, 0.212, 20.536], [0.761, 2.931, 20.722], [6.006, 7.852, 22.552], [2.512, 4.045, 21.011], [9.509, 5.408, 22.491], [6.011, 2.606, 22.538], [3.624, 1.945, 14.879], [4.291, 9.617, 16.728], [7.439, 4.169, 12.656], [9.547, 7.978, 17.49], [2.353, 5.731, 14.311], [10.273, 1.869, 15.36], [1.514, 6.795, 14.533], [5.31, 0.216, 13.924], [8.775, 6.294, 16.494], [1.758, 0.002, 16.514], [1.16, 4.268, 14.731], [0.991, 2.182, 17.938], [1.309, 0.636, 14.682], [0.934, 4.517, 16.844], [10.649, 6.546, 14.581], [2.024, 8.014, 14.915], [4.336, 5.8, 14.078]]}, "run_times": ["melt and quench of 2 cells with the learned potential PET-MAD, 64 runs (161 atoms): 2,740 to 5,607 s each on 4 vCPUs (AMD EPYC, Intel Xeon).", "r²SCAN relaxation, 128 runs (161 atoms): 110 to 922 s each on 16 vCPUs (AMD EPYC, Intel Xeon).", "HSE06 single point, 4 runs (161 atoms): 529 to 701 s each on 16 vCPUs (AMD EPYC, Intel Xeon)."]}